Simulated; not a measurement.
{"formula": "CrSnF5", "space_group": "Immm", "property": "Mössbauer parameters", "of": {"nucleus": "119Sn"}, "method": {"name": "r²SCAN", "program": "dft", "known_error": "In our tests its isomer shifts missed 27 measured ones by 0.12 mm/s on average, and its splittings were typically a quarter off, and too large for tin(II)."}, "notes": ["The parameters are for atoms at rest. Velocities are for the γ ray of 23.87 keV. They are calculated without the U, on the structure and in the magnetic order that r²SCAN+U gave. The splitting has the sign of eQVzz, for the excited level's tabulated quadrupole moment Q of −132 mb (Stone, IAEA, INDC(NDS)-0833, 2021).", "The hyperfine field rests on the calculated magnetic order, leaves out its orbital and dipolar parts, and isn't given as a value. At Sb in Pd₂MnSb it was 15% too large (Phys. Rev. C 13, OSTI 7362589).", "The isomer shift is against CaSnO₃ or SnO₂, from the density at the nucleus by a straight line that is fitted to the measured shifts of 27 sites. How well it ranks similar crystals hasn't been tested.", "Spin–orbit coupling is left out, which can move the gradients at and beside Sn. In our tests it moved some heavy elements' by next to nothing, and Bi's in Bi₂Se₃ by over half.", "The gradients are those of the magnetic state, whose order, uneven filling of the orbitals or slight distortion can give a site a gradient or an asymmetry that the structure's symmetry forbids.", "Where the asymmetry is near 1, the signs and Vzz's axis say little.", "The remaining notes are on the crystal's structure and ground state.", "In our tests on five chlorides and bromides, the gap in r²SCAN with a U was up to 1.5 eV too narrow. We have tested no fluoride, whose gap may be several eV too narrow.", "r²SCAN+U can choose the wrong magnetic order, or give one to a crystal that really has none."], "structure": {"cell": {"a": 3.887, "b": 6.832, "c": 8.357}, "sites": [["Cr", "2a", 0, 0, 0], ["Sn", "2c", 0.5, 0.5, 0], ["F", "2b", 0, 0.5, 0.5], ["F", "4g", 0, 0.2818, 0], ["F", "4i", 0, 0, 0.2263]], "relaxed_in": "r²SCAN+U (U = 1 eV on Cr)", "starting_structure": "a calculated one from the Alexandria database"}, "values": {"sites": {"Sn": {"isomer_shift_mm_per_s": 4.59, "quadrupole_splitting_mm_per_s": 0.6, "Vzz_1e21_V_per_m2": 6.26, "asymmetry": 0.99, "contact_hyperfine_field_T": null}}}, "ground_state": {"method": "r²SCAN+U", "program": "dft", "energy_above_hull_meV_per_atom": 75, "magnetic_order": "antiferromagnetic"}, "notes_on_the_results": {"notes": ["At Sn the asymmetry is so near 1 that the quadrupole splitting and Vzz have no sign.", "At Sn the calculation gives a contact hyperfine field of zero.", "By Löwdin's projections, Sn's valence shell holds 1.91 s and 0.85 p electrons, of which the p orbital along the axis of Vzz holds 0.29 electrons, and the two across it 0.28 each on average. These counts move charge from anions to cations, so they compare only between sites with like neighbours, and to about 0.03 electron. In our tests an imbalance of under 0.2 electron followed the gradient poorly. In a few test crystals an s electron was worth about +3.6 mm/s of shift, and a p electron −0.4."]}, "run_times": {"this_property": ["r²SCAN single point (14 atoms, 48 k-points, spin-polarised): 11 s on 4 vCPUs (AMD EPYC).", "r²SCAN single point (14 atoms, 192 k-points, spin-polarised): 9 s on 16 vCPUs (AMD EPYC).", "r²SCAN single point with electric field gradients (14 atoms, 192 k-points, spin-polarised): 12 s on 16 vCPUs (AMD EPYC).", "r²SCAN single point (14 atoms, 192 k-points, spin-polarised): 9 s on 16 vCPUs (AMD EPYC).", "Together these used 8.7 vCPU-minutes."]}}